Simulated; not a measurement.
{"formula": "HgSeCl", "space_group": "P-1", "property": "effective masses", "method": {"name": "r²SCAN+rVV10 without spin–orbit coupling or phonons, as the bare bands' conductivity masses, averaged over each edge's carriers at 300 K", "program": "The DFT code and BoltzTraP2 26.3.1"}, "notes": ["A carrier's mass is the harmonic mean over directions.", "The distance to the next band is the least at one k-point, among the states within 0.1 eV of the edge.", "Coordinates of k are in the reciprocal axes of the conventional cell."], "caution": "Some of these results are doubtful; see the notes after them.", "structure": {"cell": {"a": 4.212, "b": 5.825, "c": 6.998, "alpha": 83.5, "beta": 87.72, "gamma": 71.03}, "sites": [["Hg", "2i", 0.0611, 0.2977, 0.2888], ["Se", "2i", 0.4104, 0.7086, 0.9348], ["Cl", "2i", 0.1699, 0.2067, 0.6419]], "relaxed_in": "r²SCAN+rVV10", "starting_structure": "a calculated one from the Alexandria database"}, "values": {"electron_mass_mₑ": 0.27, "electron_masses_by_direction_mₑ": {"at 6° from a": 0.19, "at 13° from [01−1]": 0.28, "at 27° from [1−1−1]": 0.44}, "electron_mass_within_layers_mₑ": 0.23, "electron_density_of_states_mass_mₑ": 0.43, "effective_density_of_conduction_states_at_300_K_per_cm3": 7.2e+18, "conduction_bottom_at": "near k = (0, 0.26, −0.14)", "distance_to_the_next_conduction_band_eV": 1.05, "hole_mass_mₑ": 0.46, "hole_masses_by_direction_mₑ": {"at 4° from a": 0.18, "at 21° from the normal to the ac plane": 1.4, "at 19° from [1−1−1]": 7.1}, "hole_mass_within_layers_mₑ": 0.34, "hole_density_of_states_mass_mₑ": 1.2, "effective_density_of_valence_states_at_300_K_per_cm3": 3.5e+19, "valence_top_at": "zone-boundary point k = (0, 0.5, 0.5)", "distance_to_the_next_valence_band_eV": 0.88}, "ground_state": {"method": "r²SCAN+rVV10", "program": "dft", "energy_above_hull_meV_per_atom": 61, "magnetic_order": "none"}, "notes_on_the_results": {"notes": ["The gap of these bands, 0.82 eV, is well under HSE06's with spin–orbit coupling, 1.37, so a light band's mass is probably too light.", "The remaining notes are on the crystal's structure and ground state.", "At its size, the gap in r²SCAN+rVV10 is typically 20 to 40% too narrow, by our tests, and can be under half the real one."], "on_the_method": {"known_error": "These bands' gap is far from HSE06's, which our tests don't cover, and a light band's mass can then be off by a factor of two or more."}}, "run_times": {"this_property": ["r²SCAN+rVV10 single point with band energies, 5 runs (6 atoms, 160 k-points): from 4 s (bands at 163 k-points) to 26 s (bands at 279 k-points) on 16 vCPUs, summing to 72 s.", "BoltzTraP2, band interpolation and Boltzmann transport (6 atoms, 2 bands, 669 irreducible k-points): 8 s on 4 vCPUs (AMD EPYC).", "Together these used 20 vCPU-minutes."]}}